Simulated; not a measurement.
{"formula": "PbSn(AsO4)2", "space_group": "C2/m", "property": "band gap", "method": {"name": "HSE06, without phonons or spin–orbit coupling, but for the values that name the coupling", "program": "dft", "known_error": "In our tests on crystals other than halides to which it gave 4 to 6 eV, HSE06 missed 14 measured band gaps by 0.4 eV on average, nearly always too narrow, and 28 edges of absorption by as much, either way."}, "notes": ["The change that spin–orbit coupling makes to the gap is from HSE06 made self-consistent with it.", "Coordinates of k are in the reciprocal axes of the conventional cell."], "values": {"band_gap_eV": 4.44, "gap_type": "indirect", "valence_top_at": "zone-boundary point k = (0.5, 0.5, −0.5)", "conduction_bottom_at": "zone-boundary point k = (0, 0, 0.5)", "least_direct_gap_eV": 4.76, "least_direct_gap_at": "zone-boundary point k = (0, 0, 0.5)", "band_gap_with_spin_orbit_eV": 4.32, "least_direct_gap_with_spin_orbit_eV": 4.65}, "structure": {"cell": {"a": 8.224, "b": 5.535, "c": 7.641, "beta": 93.08}, "sites": [["Pb", "2a", 0, 0, 0], ["Sn", "2c", 0, 0, 0.5], ["As", "4i", 0.3691, 0, 0.7176], ["O", "4i", 0.244, 0, 0.5359], ["O", "4i", 0.2976, 0, 0.9158], ["O", "8j", 0.0109, 0.2487, 0.2985]], "relaxed_in": "r²SCAN", "starting_structure": "a calculated one, made by putting other elements into a structure from the Materials Project or the Crystallography Open Database and relaxing it with the learned potential PET-OMat"}, "ground_state": {"method": "r²SCAN", "program": "dft", "energy_above_hull_meV_per_atom": 9, "band_gap_eV": 3.53, "band_gap_with_spin_orbit_eV": 3.43, "magnetic_order": "none"}, "run_times": {"this_property": ["HSE06 single point with band energies, 2 runs (12 atoms): 7 s (24 k-points, bands at 2 k-points) and 9 s (36 k-points, bands at 4 k-points) on 16 vCPUs (AMD EPYC).", "HSE06+SOC single point with band energies (12 atoms, 24 k-points, bands at 2 k-points): 46 s on 16 vCPUs (AMD EPYC).", "Together these used 17 vCPU-minutes."]}}